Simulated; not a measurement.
{"formula": "CaAu2GeSe2S2", "space_group": "C2", "property": "lattice thermal conductivity", "of": {"temperature_K": 300}, "method": {"name": "harmonic phonons by finite displacements in r²SCAN+rVV10", "program": "Our DFT code for the forces and phonopy 4.13 for the interpolation, with our own scripts for the force constants and sums", "known_error": "In our tests of r²SCAN, 11 of 136 crystals with a measured structure had an imaginary mode, and in 7 crystals whose lowest mode was at 20i to 73i cm⁻¹, VASP's lay within 9 cm⁻¹ of it."}, "notes": ["Wavevectors q are in the reciprocal axes of the conventional cell.", "The values leave out spin–orbit coupling.", "The remaining notes are on the crystal's structure and ground state.", "The gap in r²SCAN+rVV10 is typically 20 to 30% too narrow, by our tests."], "caution": "Some of these results are doubtful; see the notes after them.", "structure": {"cell": {"a": 10.697, "b": 7.042, "c": 6.424, "beta": 125.86}, "sites": [["Ca", "2a", 0, 0, 0], ["Au", "2b", 0, 0.287, 0.5], ["Au", "2b", 0, 0.7168, 0.5], ["Ge", "2a", 0, 0.513, 0], ["Se", "4c", 0.1667, 0.3127, 0.9663], ["S", "4c", 0.1487, 0.7007, 0.3454]], "relaxed_in": "r²SCAN+rVV10", "starting_structure": "a calculated one from the Open Quantum Materials Database"}, "values": {"conductivity_W_per_m_K": null}, "ground_state": {"method": "r²SCAN+rVV10", "program": "our DFT code", "energy_above_hull_meV_per_atom": 89, "magnetic_order": "none"}, "notes_on_the_results": {"notes": ["No conductivity was calculated, since the Boltzmann equation needs every phonon to be real.", "There are imaginary modes at 5 of the 6 wavevectors that were calculated. The lowest calculated mode is 58i cm⁻¹ at the zone-boundary point q = (1, 0, 0). It has 57% of its kinetic energy on Ca, 22% on S and 18% on Se. Ca moves furthest. So the crystal would distort at 0 K, unless zero-point motion prevents it. Heat can make such a structure stable, which harmonic phonons can't show."]}, "run_times": {"this_property": ["Our DFT code, r²SCAN+rVV10 single point, 29 runs (8 atoms, 128 k-points): 27 to 51 s each on 4 vCPUs, summing to 17 min.", "Our DFT code, r²SCAN+rVV10 single point, 88 runs (16 atoms, 64 k-points): 11 to 47 s each on 16 vCPUs, summing to 24 min.", "Our DFT code, r²SCAN DFPT permittivity and Born charges with their ground state (8 atoms, 5×5×5 k-mesh, further k-points of its own for the field's response): 44 s on 16 vCPUs (AMD EPYC).", "phonopy, phonon spectrum and thermal properties from given force constants (8 atoms): 2 s on 4 vCPUs (AMD EPYC).", "phonopy, phonon density of states from given force constants (8 atoms): 2 s on 4 vCPUs (AMD EPYC).", "Together these used 7.7 vCPU-hours."]}}